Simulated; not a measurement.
{"formula": "Ta4CoP", "space_group": "P4/mcc", "property": "shifts of the vibrations at Γ with pressure", "method": {"name": "harmonic modes at Γ, from force constants by perturbation theory in r²SCAN, in cells with 2% less and more volume, with the shape and atoms relaxed", "program": "The DFT code, with our own scripts for the modes and their slopes", "known_error": "In our only test on a metal, Sb, the slope was nearly twice the measured one, while in 14 insulators without moments, half of 62 measured slopes, all under 10 cm⁻¹ per GPa, were met within 0.4."}, "notes": ["A Grüneisen parameter is −d ln ν/d ln V, and a slope is that times the frequency over the bulk modulus, both at zero pressure and 0 K.", "In our tests, two codes' Grüneisen parameters differed by up to 0.15 for lines above 170 cm⁻¹, and mostly by up to 0.4 for those from 90 to 150, and none under 90 was compared. For a line near 90 cm⁻¹ that pressure softens fast, they were −5.9 and −4.4.", "In our tests on 20 non-magnetic metals in r²SCAN, 1.5 times the k-points along each axis changed the highest line's Grüneisen parameter by 3% or less in 18, and by 10 and 14% in the other two.", "The k-points can move a metal's low modes far: in our tests a denser mesh raised one by half in one metal, and made a large imaginary one real in another.", "The values leave out spin–orbit coupling.", "The remaining notes are on the crystal's structure and ground state.", "A real form can lie above another if it is made at high pressure or temperature. DFT can also misrank two forms, as r²SCAN puts rutile above anatase, and hcp Co above bcc.", "r²SCAN puts the magnetic metals Cr, Fe and Co too low in energy beside many of their compounds, so one that has been made can seem unstable, most of all where that element is among its competing phases."], "caution": "Some of these results are doubtful; see the notes after them.", "values": {"highest_mode_slope_cm-1_per_GPa": 2.4, "highest_mode_gruneisen_parameter": 1.54, "least_gruneisen_parameter_of_modes_from_50_cm-1": 0.9, "modes": [{"frequency_cm-1": 88, "symmetry": "Eg", "allowed_in": "Raman", "gruneisen_parameter": 1.8, "slope_cm-1_per_GPa": 0.7, "kinetic_energy_and_motion": "Ta 99%"}, {"frequency_cm-1": 103, "symmetry": "A2g", "allowed_in": "neither Raman nor infrared", "gruneisen_parameter": 0.9, "slope_cm-1_per_GPa": 0.4, "kinetic_energy_and_motion": "Ta 97%"}, {"frequency_cm-1": 107, "symmetry": "Eu", "allowed_in": "infrared", "gruneisen_parameter": 1.8, "slope_cm-1_per_GPa": 0.8, "kinetic_energy_and_motion": "Ta 97%"}, {"frequency_cm-1": 119, "symmetry": "Eu", "allowed_in": "infrared", "gruneisen_parameter": 2.1, "slope_cm-1_per_GPa": 1.1, "kinetic_energy_and_motion": "Ta 98%"}, {"frequency_cm-1": 122, "symmetry": "B1u", "allowed_in": "neither Raman nor infrared", "gruneisen_parameter": 2.4, "slope_cm-1_per_GPa": 1.2, "kinetic_energy_and_motion": "Ta 100%"}, {"frequency_cm-1": 122, "symmetry": "B2g", "allowed_in": "Raman", "gruneisen_parameter": 2.2, "slope_cm-1_per_GPa": 1.1, "kinetic_energy_and_motion": "Ta 100%"}, {"frequency_cm-1": 136, "symmetry": "Eu", "allowed_in": "infrared", "gruneisen_parameter": 1.1, "slope_cm-1_per_GPa": 0.7, "kinetic_energy_and_motion": "Ta 96%"}, {"frequency_cm-1": 136, "symmetry": "B1g", "allowed_in": "Raman", "gruneisen_parameter": 2.0, "slope_cm-1_per_GPa": 1.1, "kinetic_energy_and_motion": "Ta 100%"}, {"frequency_cm-1": 140, "symmetry": "Eg", "allowed_in": "Raman", "gruneisen_parameter": 1.5, "slope_cm-1_per_GPa": 0.9, "kinetic_energy_and_motion": "Ta 95%"}, {"frequency_cm-1": 141, "symmetry": "B2u", "allowed_in": "neither Raman nor infrared", "gruneisen_parameter": 1.9, "slope_cm-1_per_GPa": 1.1, "kinetic_energy_and_motion": "Ta 100%"}, {"frequency_cm-1": 142, "symmetry": "A2g", "allowed_in": "neither Raman nor infrared", "gruneisen_parameter": 1.3, "slope_cm-1_per_GPa": 0.8, "kinetic_energy_and_motion": "Ta 100%"}, {"frequency_cm-1": 157, "symmetry": "A1g", "allowed_in": "Raman", "gruneisen_parameter": 1.7, "slope_cm-1_per_GPa": 1.1, "kinetic_energy_and_motion": "Ta 100%"}, {"frequency_cm-1": 163, "symmetry": "A1u", "allowed_in": "neither Raman nor infrared", "gruneisen_parameter": 2.3, "slope_cm-1_per_GPa": 1.6, "kinetic_energy_and_motion": "Ta 100%"}, {"frequency_cm-1": 173, "symmetry": "B1g", "allowed_in": "Raman", "gruneisen_parameter": 1.79, "slope_cm-1_per_GPa": 1.3, "kinetic_energy_and_motion": "Ta 100%"}, {"frequency_cm-1": 180, "symmetry": "B2g", "allowed_in": "Raman", "gruneisen_parameter": 1.71, "slope_cm-1_per_GPa": 1.3, "kinetic_energy_and_motion": "Ta 100%"}, {"frequency_cm-1": 194, "symmetry": "A1g", "allowed_in": "Raman", "gruneisen_parameter": 1.3, "slope_cm-1_per_GPa": 1.1, "kinetic_energy_and_motion": "Ta 100%"}, {"frequency_cm-1": 200, "symmetry": "A2u", "allowed_in": "infrared", "gruneisen_parameter": 1.27, "slope_cm-1_per_GPa": 1.1, "kinetic_energy_and_motion": "Co 91%"}, {"frequency_cm-1": 238, "symmetry": "Eg", "allowed_in": "Raman", "gruneisen_parameter": 1.61, "slope_cm-1_per_GPa": 1.6, "kinetic_energy_and_motion": "Co 97%"}, {"frequency_cm-1": 248, "symmetry": "A2u", "allowed_in": "infrared", "gruneisen_parameter": 2.05, "slope_cm-1_per_GPa": 2.2, "kinetic_energy_and_motion": "P 95%; stretches Ta–P"}, {"frequency_cm-1": 250, "symmetry": "Eu", "allowed_in": "infrared", "gruneisen_parameter": 1.69, "slope_cm-1_per_GPa": 1.8, "kinetic_energy_and_motion": "Co 87%"}, {"frequency_cm-1": 338, "symmetry": "A2g", "allowed_in": "neither Raman nor infrared", "gruneisen_parameter": 1.8, "slope_cm-1_per_GPa": 2.6, "kinetic_energy_and_motion": "P 51%, Co 46%; stretches P–P and Ta–P"}, {"frequency_cm-1": 340, "symmetry": "Eg", "allowed_in": "Raman", "gruneisen_parameter": 1.98, "slope_cm-1_per_GPa": 2.9, "kinetic_energy_and_motion": "P 97%; stretches Ta–P"}, {"frequency_cm-1": 348, "symmetry": "Eu", "allowed_in": "infrared", "gruneisen_parameter": 2.12, "slope_cm-1_per_GPa": 3.1, "kinetic_energy_and_motion": "P 93%; stretches Ta–P"}, {"frequency_cm-1": 369, "symmetry": "A2g", "allowed_in": "neither Raman nor infrared", "gruneisen_parameter": 1.54, "slope_cm-1_per_GPa": 2.4, "kinetic_energy_and_motion": "Co 53%, P 47%; stretches P–P and Ta–P"}], "bulk_modulus_GPa": 235, "percent_change_of_axes_for_1_percent_of_volume": {"a": 0.33, "c": 0.35}}, "structure": {"cell": {"a": 6.109, "c": 4.967}, "sites": [["Ta", "8m", 0.1566, 0.3319, 0], ["Co", "2a", 0, 0, 0.25], ["P", "2c", 0.5, 0.5, 0.25]], "relaxed_in": "r²SCAN", "starting_structure": "a calculated one from the Materials Project"}, "ground_state": {"method": "r²SCAN", "program": "dft", "energy_above_hull_meV_per_atom": 109, "magnetic_order": "none"}, "notes_on_the_results": {"notes": ["If it's really a metal, free electrons largely hide the infrared lines.", "A separate calculation of its harmonic spectrum, by frozen waves, found no imaginary mode at its own wavevectors.", "The remaining notes are on the crystal's structure and ground state.", "The crystal lies 109 meV per atom above another structure of this formula, one built by analogy with a form of Ta₄CoNi, in space group I422."]}, "run_times": {"this_property": ["r²SCAN relaxation in a fixed cell, 5 runs (12 atoms, 448 k-points): from 11 s (1 step) to 15 s (3 steps) on 16 vCPUs (AMD EPYC), summing to 68 s.", "r²SCAN DFPT Γ-point phonons with their ground state, 3 runs (12 atoms, 448 k-points): 11 to 13 min each on 16 vCPUs (AMD EPYC), summing to 36 min.", "Together these used 10 vCPU-hours."]}}